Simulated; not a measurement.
{"molecule": "ZnCl2(CO)", "what": "The cross section and rate for the ionisation of carbonyldichlorozinc by electrons, with its polarisability, in the gas", "formula": "CCl2OZn", "ligands": {"CO": "carbonyl"}, "about": "Each species is calculated as one molecule in vacuum, in its lowest form found. Molecules are chosen to fill series, and some have never been made.", "series": ["The ions of MCl2(CO), in the gas", "The ions of ZnCl2L (L neutral), in the gas"], "method": {"structure": "The lowest form found of the neutral, a singlet, from starts that the learned potential OrbMol-v2 proposed. It was relaxed in ωB97X-D3(BJ), in PySCF.", "cross_section": "The binary-encounter-Bethe (BEB) model of Kim and Rudd (Phys. Rev. A 50, 3954), a formula with no fitted constant, on the binding and kinetic energies of Hartree–Fock orbitals from PySCF 2.15.1. Those are in def2-TZVP. The level with the largest share (95%) of the orbital that ωB97X-D3(BJ)'s ion lacks is moved to ωB97M-V's vertical ionisation energy, as is any that lies above that, and the others keep Hartree–Fock's energies, which are often too deep. The rates depend strongly on those levels, so they're rougher than the peak. It's the total over all the ions that a collision gives, but leaves out excitation followed by autoionisation. Orbitals of like energies are listed together. Atoms beyond Ne have that basis uncontracted, and SBKJC core potentials, after Huo and Kim (Chem. Phys. Lett. 319, 576). Ionisation from those cores is left out.", "on_G₀W₀'s_levels": "The same sum, on ωB97X-D3(BJ)'s orbitals in that basis, with their binding energies from PySCF's G₀W₀ (density-fitted, by analytic continuation), and with no level moved. Each estimates a band of the photoelectron spectrum, without spin–orbit coupling, though beyond about 20 eV a real band often breaks up into satellites. Levels that DFT puts deeper than 40 eV only keep DFT's energies, and are marked so. A level's make-up is Löwdin's, in the free atoms' orbitals.", "dipole_and_polarisability": "ωB97M-V without its VV10 term, in PySCF, with all electrons in x2c-TZVPPall and diffuse functions. The polarisability is the electronic part alone, from the dipole in small static fields."}, "checks_against_measurements": ["On 13 measured peak cross sections of main-group molecules (etchants, CO2 and halides of Si, Ga, Ge and Sn), BEB on Hartree–Fock's levels is off by a mean of 1.54 Å² (20.6%), and it misses the limits that were set beforehand (20% in values, 50% in their differences, and 85% of those with the right sign). Its mean signed error is -9.8%, and its largest is 3.71 Å². Its differences between related molecules are 38% off, and 10 of the 11 that are clearly not zero have the right sign. On those 13, BEB on G₀W₀'s levels is off by 22.7%, and misses the limits too. On 7 more (alcohols, oxides of nitrogen and C2H2), which are too few to judge, the two are off by 12.5% and 20.6%, or 16.1% and 19.5% with a rough value for SiMe4.", "The rates, and the cross sections away from the peak, aren't checked.", "On 240 measured photoelectron bands up to 20 eV, of 50 small closed-shell molecules with no metal (matched in order), G₀W₀ is off by a mean of 0.24 eV (1.6%) and at most 1.0 eV, which passes the limit of 3% that was set beforehand. On 58 measured first bands of closed shells, many with heavy atoms, G₀W₀ is off by a mean of 0.15 eV (1.3%) and at most 0.5 eV, which passes the limit of 3% that was set beforehand. Radicals' aren't checked.", "On 16 measured polarisabilities (of hydrides, halides, three metallocenes and OsO4), ωB97M-V is off by a mean of 0.31 Å³ (3.6%), which passes the limit of 6% that was set beforehand, as do its trends. It had no case like this one, so this counts as unchecked."], "vertical_ionisation_energy_eV": {"ωB97M-V": 11.34, "PBE0-D3(BJ)": 10.87, "r²SCAN-D4": 10.64, "B2GP-PLYP-D3(BJ)": 11.16, "CCSD(T)": 11.39}, "Hartree–Fock_orbitals_[binding_eV,kinetic_eV,electrons]": [[12.1, 28.6, 4, "moved to the ionisation energy"], [12.3, 26.2, 2], [12.5, 21.8, 2], [13.3, 25.0, 2], [13.9, 35.3, 2], [17.6, 42.8, 2], [18.8, 54.4, 4], [23.0, 224.8, 2], [23.1, 172.7, 2], [23.3, 298.9, 6], [23.5, 248.4, 2], [28.7, 16.0, 2], [29.2, 26.8, 2], [42.9, 79.0, 2], [107.9, 151.1, 6], [160.1, 79.1, 2], [310.6, 436.2, 2], [563.7, 794.4, 2]], "BEB_cross_section_Å²": {"12 eV": 0.134, "15 eV": 1.43, "20 eV": 3.83, "30 eV": 7.32, "50 eV": 10.4, "70 eV": 11.2, "100 eV": 11.1, "200 eV": 9.13, "500 eV": 5.68, "1000 eV": 3.56}, "its_peak": {"eV": 79, "Å²": 11.2}, "BEB_rate_coefficient_for_Maxwellian_electrons_m³_per_s": {"kT = 2 eV": {"value": 1.8e-16, "with_the_methods'_highest_and_lowest_ionisation_energies": [1.8e-16, 2.4e-16]}, "kT = 3 eV": {"value": 1.8e-15, "with_the_methods'_highest_and_lowest_ionisation_energies": [1.8e-15, 2.2e-15]}, "kT = 5 eV": {"value": 1.3e-14, "with_the_methods'_highest_and_lowest_ionisation_energies": [1.3e-14, 1.5e-14]}, "kT = 10 eV": {"value": 7.3e-14, "with_the_methods'_highest_and_lowest_ionisation_energies": [7.3e-14, 7.8e-14]}}, "on_G₀W₀'s_levels": {"G₀W₀_levels_[binding_eV,kinetic_eV,electrons,make-up]": [[11.5, 34.7, 4, "98% Cl 3p"], [11.7, 30.3, 2, "93% Cl 3p"], [11.9, 22.1, 2, "98% Cl 3p"], [12.7, 25.9, 2, "96% Cl 3p"], [13.2, 49.8, 2, "65% Cl 3p"], [16.1, 51.8, 2, "35% C 2s, 29% C 2p"], [18.1, 60.0, 4, "70% O 2p, 26% C 2p"], [18.5, 287.5, 10, "94% Zn 3d"], [21.0, 74.1, 2, "60% O 2p, 21% O 2s"], [24.4, 15.7, 2, "99% Cl 3s"], [24.8, 20.6, 2, "85% Cl 3s"], [37.2, 80.3, 2, "58% O 2s"], [91.9, 150.4, 6, "100% Zn 3p", "DFT's"], [139.1, 78.7, 2, "100% Zn 3s", "DFT's"], [284.2, 435.4, 2, "100% C 1s", "DFT's"], [527.1, 793.7, 2, "100% O 1s", "DFT's"]], "BEB_cross_section_Å²": {"12 eV": 0.129, "15 eV": 1.58, "20 eV": 4.06, "30 eV": 7.91, "50 eV": 11.3, "70 eV": 12.1, "100 eV": 12.0, "200 eV": 10.0, "500 eV": 6.27, "1000 eV": 3.95}, "its_peak": {"eV": 80, "Å²": 12.2}, "BEB_rate_coefficient_for_Maxwellian_electrons_m³_per_s": {"kT = 2 eV": 2e-16, "kT = 3 eV": 2e-15, "kT = 5 eV": 1.4e-14, "kT = 10 eV": 7.9e-14}, "agreement": "Its first level, at 11.47 eV, is 1% above ωB97M-V's vertical ionisation energy without its spin–orbit shift. Its peak is 8% above that on Hartree–Fock's levels, and its rate at kT = 3 eV is 8% above theirs."}, "in_ωB97M-V": {"dipole_moment_D": 2.43, "mean_polarisability_Å³": 9.63}, "atoms_in_ωB97X-D3(BJ)_Å": "Zn 0.000 0.000 0.000; Cl -0.289 1.015 -1.826; Cl 0.835 -0.757 1.783; C -2.257 -1.054 0.200; O -3.268 -1.526 0.303", "run_times": ["ωB97X-D3(BJ) relaxations of a neutral species, with its vibrations, and its single points in four functionals and with spin–orbit coupling, and its ions at that structure, its Hartree–Fock orbitals and its dipole in small fields, in PySCF (5 atoms): 431 s on 4 vCPUs (AMD EPYC).", "ωB97X-D3(BJ) single points of a neutral and its cation, with the neutral's Hartree–Fock orbitals and G0W0 levels, in PySCF (5 atoms): 40 s on 4 vCPUs (AMD EPYC)."]}